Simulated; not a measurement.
{"formula": "Rb2NpPu2S6", "space_group": "C2/m", "property": "Mössbauer parameters", "of": {"nucleus": "237Np"}, "method": {"name": "r²SCAN+rVV10", "program": "dft", "known_error": "In our tests its isomer shifts missed 6 measured ones by 6 mm/s on average, of a range of 92."}, "notes": ["The parameters are for atoms at rest. They are calculated with harder PAW data than usual. Velocities are for the γ ray of 59.54 keV. The coupling is eQVzz, for the ground level's tabulated quadrupole moment Q of +3886 mb (Stone, IAEA, INDC(NDS)-0833, 2021).", "The isomer shift is against NpAl₂, from the density at the nucleus by a straight line that is fitted to the measured shifts of 6 sites. So few sites, of which only one is in a metal, make the known error itself unsure. The one of Np(VI) was missed by 16 mm/s when it was left out of the fit. We haven't compared this nucleus's calculated couplings with measured ones.", "Spin–orbit coupling is left out, which can move the gradients at and beside Np and Pu. In our tests it moved some heavy elements' by next to nothing, and Bi's in Bi₂Se₃ by over half.", "The gradients are those of the magnetic state, whose order, uneven filling of the orbitals or slight distortion can give a site a gradient or an asymmetry that the structure's symmetry forbids.", "The remaining notes are on the crystal's structure and ground state.", "A partly filled 5f shell has several states in r²SCAN, and a calculation can end in one that is up to 0.1 eV per atom above the lowest, with another gap and another ranking of the magnetic orders.", "The ground state's moments on neptunium and plutonium are the spins alone, without the orbital moments that spin–orbit coupling brings. The real moments on neptunium and plutonium, and their order, may be quite different, or they may vanish.", "r²SCAN puts the filled 5f levels of neptunium and plutonium too high and the empty ones too low, so the real gap may be much wider than r²SCAN's.", "r²SCAN+rVV10 can choose the wrong magnetic order, or give one to a crystal that really has none."], "values": {"sites": {"Np": {"isomer_shift_mm_per_s": 0, "quadrupole_coupling_mm_per_s": null}}}, "structure": {"cell": {"a": 7.067, "b": 12.298, "c": 8.045, "beta": 107.27}, "sites": [["Rb", "4g", 0, 0.1691, 0], ["Np", "2c", 0, 0, 0.5], ["Pu", "4h", 0, 0.3344, 0.5], ["S", "4i", 0.2601, 0, 0.3105], ["S", "8j", 0.2248, 0.1634, 0.6878]], "relaxed_in": "r²SCAN+rVV10", "starting_structure": "a calculated one from the Alexandria database"}, "ground_state": {"method": "r²SCAN+rVV10", "program": "dft", "energy_above_hull_meV_per_atom": 6, "magnetic_order": "antiferromagnetic"}, "notes_on_the_results": {"notes": ["At Np the calculation gives a quadrupole coupling eQVzz of +32.60 mm/s, from Vzz = +16.7 at 63° to its shortest bond (to S) and η = 0.10, with Vzz in 10²¹ V/m².", "No quadrupole coupling is given as a value, since the f shell may be partly filled, and this calculation can't be relied on for which of its orbitals are filled.", "No hyperfine field is given, since at Np it usually comes mostly from the 5f electrons' orbital moment, which needs spin–orbit coupling."]}, "run_times": {"this_property": ["r²SCAN+rVV10 single point with electric field gradients (22 atoms, 75 k-points, spin-polarised, 800 eV cutoff): 9.5 min on 16 vCPUs (Intel Xeon)."]}}